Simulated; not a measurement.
{"formula": "AlVO4", "space_group": "C222_1", "property": "Seebeck coefficient against doping and temperature", "of": {"carriers": "electrons"}, "method": {"name": "Boltzmann equation at a constant relaxation time, on r²SCAN's bands with spin–orbit coupling", "program": "The DFT code and BoltzTraP2 26.3.1", "known_error": "In our only tests with gaps over 1 eV in r²SCAN, on three oxides and TiCoSb, whose gaps reach 2.2 eV, it fell short of all 14 measured coefficients, typically by a third."}, "notes": ["BoltzTraP2 interpolated the bands from 191 k-points that symmetry leaves distinct, and misses further points near the edges by about 4 meV.", "Each mass is that of one parabolic band with as many electrons and the same conductivity or Seebeck coefficient.", "The values without an axis are for grains of all orientations side by side.", "While one sign of carrier conducts, the coefficient depends on how the relaxation time changes with energy, and not on its length. The second set of values has scattering in proportion to the density of states, which in doped crystals missed measurements by more, nearly always falling short, and sometimes had the wrong sign.", "Doping only moves the Fermi level in the static crystal's bands, which is crude at 10²¹ per cm³. Phonon drag and polarons are left out, and whether the crystal can be so doped or so heated isn't calculated.", "The remaining notes are on the crystal's structure and ground state.", "In our tests on thirteen oxides of pentavalent V, the gap in r²SCAN was from 13% narrower than the measured one to 30% wider, and more often wider."], "caution": "Some of these results are doubtful; see the notes after them.", "structure": {"cell": {"a": 7.933, "b": 7.932, "c": 7.922}, "sites": [["Al", "4a", 0.2389, 0, 0], ["V", "4b", 0, 0.2611, 0.25], ["O", "8c", 0.1115, 0.1377, 0.1153], ["O", "8c", 0.1344, 0.3848, 0.3618]], "relaxed_in": "r²SCAN", "starting_structure": "a calculated one from the Alexandria database"}, "values": {"net_doping_per_cm3": [1e+18, 1e+19, 1e+20, 1e+21], "seebeck_coefficient_microvolt_per_K": {"300 K": [-750, -552, -354, -168], "600 K": [-818, -619, -421, -224], "900 K": [-847, -648, -450, -251]}, "seebeck_coefficient_with_scattering_by_density_of_states_microvolt_per_K": {"300 K": [-684, -486, -292, -118], "600 K": [-777, -578, -381, -189], "900 K": [-823, -625, -427, -231]}, "seebeck_coefficient_by_axis_microvolt_per_K": {"a": {"300 K": [-750, -552, -355, -167], "600 K": [-817, -618, -420, -223], "900 K": [-846, -647, -449, -250]}, "b": {"300 K": [-749, -551, -354, -167], "600 K": [-817, -619, -421, -224], "900 K": [-846, -648, -450, -251]}, "c": {"300 K": [-750, -552, -355, -169], "600 K": [-819, -620, -422, -225], "900 K": [-848, -649, -451, -252]}}, "conductivity_over_relaxation_time_1e18_per_ohm_m_s": {"300 K": [0.0068, 0.068, 0.67, 6.3], "600 K": [0.0052, 0.052, 0.52, 4.9], "900 K": [0.0041, 0.041, 0.41, 3.9]}, "conductivity_over_relaxation_time_by_axis_1e18_per_ohm_m_s": {"a": {"300 K": [0.0067, 0.067, 0.66, 6.3], "600 K": [0.0051, 0.051, 0.51, 4.8], "900 K": [0.004, 0.04, 0.4, 3.8]}, "b": {"300 K": [0.0066, 0.066, 0.66, 6.2], "600 K": [0.005, 0.05, 0.5, 4.8], "900 K": [0.004, 0.04, 0.39, 3.8]}, "c": {"300 K": [0.007, 0.07, 0.7, 6.6], "600 K": [0.0054, 0.054, 0.54, 5.1], "900 K": [0.0043, 0.043, 0.43, 4.1]}}, "fermi_level_above_the_conduction_band_bottom_eV": {"300 K": [-0.16, -0.1, -0.04, 0.04], "600 K": [-0.38, -0.26, -0.14, -0.01], "900 K": [-0.62, -0.44, -0.26, -0.08]}, "conductivity_mass_in_electron_masses": {"300 K": [4.2, 4.2, 4.2, 4.5], "600 K": [5.4, 5.4, 5.5, 5.8], "900 K": [6.9, 6.9, 7.0, 7.3]}, "seebeck_mass_in_electron_masses": {"300 K": [7.3, 7.3, 7.3, 7.2], "600 K": [6.2, 6.2, 6.1, 5.9], "900 K": [5.1, 5.1, 5.1, 4.9]}, "highest_power_factor_over_relaxation_time_1e10_W_per_m_K2_s": {"300 K": 18, "600 K": 25, "900 K": 24}, "doping_at_that_power_factor_per_cm3": {"300 K": 1e+21, "600 K": 1e+21, "900 K": 1e+21}, "seebeck_coefficient_at_that_power_factor_microvolt_per_K": {"300 K": -168, "600 K": -224, "900 K": -251}, "gap_of_these_bands_eV": 3.76}, "ground_state": {"method": "r²SCAN", "program": "dft", "energy_above_hull_meV_per_atom": 40, "magnetic_order": "none"}, "notes_on_the_results": {"notes": ["The bands have a gap of 3.76 eV, against a gap of 3.77 eV without spin–orbit coupling.", "Within 0.3 eV of their bottom, the conduction bands have minima at the zone-boundary point k = (1, 0, 0) (one valley, shared by 2 bands), at Γ (one valley, 0.01 eV higher), at the zone-boundary point k = (0, 0, 0.5) (one valley, 0.11 eV higher) and at Γ (one valley, 0.19 eV higher). Here k is in the reciprocal axes of the conventional cell. Valleys with a barrier of under 15 meV between them count as one.", "The highest power factor is sought among the dopings of 10¹⁷ to 10²¹ per cm³ that give the coefficient the carriers' own sign, and leave the Fermi level within 0.5 eV of the gap. At 300, 600 and 900 K it is still rising at one of those limits.", "The remaining notes are on the crystal's structure and ground state.", "The crystal lies 40 meV per atom above another structure of this formula, one from the Materials Project in space group P-1."]}, "run_times": {"this_property": ["r²SCAN+SOC single point with band energies, 3 runs (12 atoms, 32 k-points): from 13 s (bands at 26 k-points) to 46 s (bands at 161 k-points) on 16 vCPUs (AMD EPYC), summing to 78 s.", "BoltzTraP2, band interpolation and Boltzmann transport (12 atoms, 24 bands, 191 irreducible k-points): 9 s on 4 vCPUs (AMD EPYC).", "BoltzTraP2, band interpolation and search for valleys (12 atoms, 24 bands, 191 irreducible k-points): 4 s on 4 vCPUs (AMD EPYC).", "Together these used 22 vCPU-minutes."]}}